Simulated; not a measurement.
{"formula": "La6SbSe5", "space_group": "C2/m", "property": "Bader charges", "method": {"name": "r²SCAN+rVV10, with Bader's analysis of the density", "program": "our DFT code", "known_error": "In our tests on over 100 crystals, our DFT code's and VASP's mean charges of an element differed by 0.01 e in the median, and by about 0.3 e at most, in perchlorates, where our DFT code's match a calculation with all the electrons."}, "notes": ["A Bader charge is not an oxidation state: in a salt it's usually smaller, and in an alloy it also counts how the atoms share the space.", "Our own script averages the atoms' charges, and gives any maximum of the density on a bond between two like atoms of a non-metal or metalloid to those atoms.", "Electrons between the atoms, as in an electride, count as an atom's unless the density has a maximum there.", "The values leave out spin–orbit coupling."], "structure": {"cell": {"a": 7.55, "b": 13.058, "c": 7.543, "beta": 109.47}, "sites": [["La", "4i", 0.2562, 0, 0.7451], ["La", "8j", 0.2438, 0.3296, 0.7428], ["Sb", "2a", 0, 0, 0], ["Se", "2d", 0, 0.5, 0.5], ["Se", "4g", 0, 0.3327, 0], ["Se", "4h", 0, 0.163, 0.5]], "relaxed_in": "r²SCAN+rVV10", "starting_structure": "a calculated one from the Alexandria database"}, "values": {"mean_charges_e": {"La": 1.55, "Sb": -1.72, "Se": -1.52}, "mean_basin_volumes_Å3": {"La": 23.7, "Sb": 41.5, "Se": 33.3}}, "ground_state": {"method": "r²SCAN+rVV10", "program": "our DFT code", "energy_above_hull_meV_per_atom": 6, "magnetic_order": "none"}, "run_times": {"this_property": ["Our DFT code, r²SCAN+rVV10 single point with Bader charges (12 atoms, 294 k-points): 25 s on 16 vCPUs (AMD EPYC)."]}}